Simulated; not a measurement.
{"formula": "Rb3PbMg2F9", "space_group": "P-3m1", "property": "spin–orbit splittings at the band edges", "method": {"name": "r²SCAN with spin–orbit coupling", "program": "dft", "known_error": "In our tests on 11 semiconductors with no atom heavier than tellurium, r²SCAN's split-off energies were typically 5% under the measured ones (in Carrier and Wei, arXiv:cond-mat/0403409), while its gaps are usually too narrow, and its spin splittings have had only one test against measurement (Sakano et al., arXiv:1205.3005)."}, "notes": ["The bands, and so the gap, were made self-consistent with spin–orbit coupling, with no atom moved.", "The crystal has an inversion, which with time reversal keeps every level twofold, so no band's spins are split.", "The remaining notes are on the crystal's structure and ground state.", "Without spin–orbit coupling, the gap in r²SCAN of a halide of Tl or Pb is typically about 10% too narrow.", "With spin–orbit coupling a gap in r²SCAN is usually too narrow, so it needn't be nearer the real one than the gap without."], "values": {"r²SCAN_gap_without_the_coupling_eV": 5.83, "r²SCAN_gap_with_the_coupling_eV": 4.97, "valence_top_at": "K", "conduction_bottom_at": "A", "valence_spin_splitting_meV": 0, "valence_spin_splitting_coefficient_α_eV_Å": 0, "conduction_spin_splitting_meV": 0, "conduction_spin_splitting_coefficient_α_eV_Å": 0}, "structure": {"cell": {"a": 6.004, "c": 7.554}, "sites": [["Rb", "1a", 0, 0, 0], ["Rb", "2d", "1/3", "2/3", 0.3214], ["Pb", "1b", 0, 0, 0.5], ["Mg", "2d", "1/3", "2/3", 0.8545], ["F", "3e", 0.5, 0, 0], ["F", "6i", 0.1807, 0.8193, 0.6976]], "relaxed_in": "r²SCAN", "starting_structure": "a calculated one from the Alexandria database"}, "ground_state": {"method": "r²SCAN", "program": "dft", "energy_above_hull_meV_per_atom": 22, "magnetic_order": "none"}, "notes_on_the_results": {"notes": ["Without the coupling, the conduction edge at M has three levels within 1.57 eV. With it, the second pair of levels there lies 1.29 eV higher than the first, and the third 2.35 eV higher. The closest fit to one threefold level has a split-off energy of 1.47 eV. That doesn't count as a value, since levels so far apart may be unrelated, and fit by chance.", "Without the coupling, the valence edge isn't a threefold level that lies clear of the other bands, so it gets no split-off energy."]}, "run_times": {"this_property": ["r²SCAN+SOC single point with band energies (15 atoms, 36 k-points, with a search for the band edges over many further k-points): 11 s on 16 vCPUs (Intel Xeon)."]}}